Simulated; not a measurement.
{"material": "amorphous C₄₈Si₃₉N₁₃ at 2.506 g/cm³", "nominal_atomic_percent": {"C": 48.0, "N": 13.0, "Si": 39.0}, "how_its_cells_were_made": "Learned potentials (NEPs) cooled 6 melts of about 100 atoms (starting temperature 3800 to 4200 K) at 8.4 to 9.3 K/ps, at the stated density. Of several coolings of each, the amorphous one of lowest energy was annealed by the learned potential PET-MAD. The amorphous ones were 6 from NEP89. VASP, in r²SCAN+rVV10 without spin, then relaxed each glass's atoms at 0 K. Springs hindered gas molecules from forming while it was hot. The density is an input. So fast a quench leaves far more dangling bonds than a real film has, and the composition may really crystallise or unmix.", "cell": "Number 3 of 6. One cell's values scatter about the glass's.", "atoms_in_the_cell": {"C": 47, "N": 12, "Si": 38}, "structure": {"method": "A learned potential's quench, last relaxed in r²SCAN+rVV10 by our DFT code.", "cubic_cell_side_angstrom": 10.605, "positions_angstrom": {"C": [[10.42, 1.74, 8.2], [2.49, 4.52, 8.82], [4.52, 5.24, 0.8], [2.04, 5.28, 9.73], [4.24, 4.65, 2.09], [5.25, 6.93, 8.42], [5.22, 3.81, 2.67], [0.13, 4.56, 6.82], [0.61, 4.88, 2.49], [2.69, 10.37, 1.4], [2.05, 9.49, 4.16], [4.77, 0.77, 0.07], [9.85, 6.41, 0.15], [4.69, 9.4, 6.23], [4.87, 4.45, 8.51], [9.79, 0.96, 5.39], [1.33, 6.97, 7.21], [3.17, 8.02, 9.59], [2.14, 7.29, 1.51], [9.9, 2.02, 1.11], [0.65, 8.98, 10.08], [4.08, 5.4, 6.49], [6.42, 1.18, 7.87], [7.18, 4.38, 6.47], [3.16, 1.36, 5.8], [7.83, 7.6, 2.21], [9.83, 3.99, 9.59], [9.2, 6.16, 4.46], [0.46, 5.9, 7.47], [5.62, 9.02, 1.93], [6.59, 5.84, 4.44], [8.22, 4.45, 1.84], [7.83, 3.3, 7.11], [2.07, 6.27, 4.33], [4.3, 7.6, 9.03], [3.84, 8.48, 6.08], [2.9, 2.09, 6.94], [1.44, 10.15, 7.37], [1.35, 1.99, 3.54], [0.27, 4.09, 5.52], [7.11, 2.19, 7.44], [10.04, 9.41, 0.09], [10.57, 8.0, 2.73], [5.26, 3.19, 4.07], [2.4, 2.86, 3.42], [6.61, 8.32, 2.12], [4.77, 5.62, 7.8]], "N": [[4.67, 0.77, 3.22], [7.75, 0.49, 10.43], [7.74, 8.28, 9.73], [8.68, 8.95, 5.04], [8.81, 10.41, 2.68], [9.02, 9.79, 7.81], [7.17, 1.79, 2.34], [1.8, 1.77, 9.84], [6.92, 0.5, 4.89], [6.47, 3.05, 10.56], [7.23, 5.56, 9.77], [7.85, 7.17, 7.14]], "Si": [[0.0, 2.29, 10.06], [3.05, 1.03, 0.12], [2.2, 8.82, 0.47], [8.09, 8.82, 6.67], [3.81, 1.99, 4.11], [5.77, 4.57, 10.1], [6.75, 3.31, 1.68], [1.75, 7.88, 3.38], [5.64, 4.6, 5.3], [2.46, 4.72, 3.07], [3.48, 3.81, 7.45], [0.15, 5.57, 9.35], [7.11, 6.99, 8.76], [8.59, 10.6, 4.43], [8.64, 4.97, 0.07], [8.56, 9.82, 9.53], [6.31, 10.4, 6.41], [3.15, 6.35, 0.3], [0.39, 6.53, 1.62], [8.74, 7.81, 0.49], [0.31, 5.47, 4.29], [10.16, 0.32, 7.06], [10.27, 9.73, 2.01], [7.86, 5.98, 5.78], [2.46, 10.15, 5.76], [6.18, 1.48, 3.7], [6.3, 1.38, 9.93], [9.07, 7.85, 3.76], [2.81, 6.74, 5.96], [1.43, 8.56, 8.39], [1.65, 1.3, 8.15], [1.55, 0.12, 2.9], [9.64, 3.37, 7.84], [9.87, 3.45, 2.31], [10.38, 2.49, 4.56], [7.8, 5.81, 3.08], [8.43, 1.0, 1.45], [4.56, 10.48, 1.73]]}}, "density": {"method": "It's an input.", "g_per_cm3": 2.51}, "pressure": {"method": "The static pressure at that density, in r²SCAN+rVV10 by our DFT code.", "known_error": "It was within 1.5 GPa of VASP's in 19 films. It depends on the quench, and isn't a prediction of a deposited film's stress.", "gpa": -6.0}, "thermal_conductivity": {"method": "Calculated by the harmonic theory of Allen and Feldman, in r²SCAN+rVV10 without spin, by our plane-wave PAW DFT code. That relaxed the cell's atoms again at its volume, to 0.003 eV/Å, and found its force constants by perturbation theory, at 500 eV and the k-point (¼, ¼, ¼). They were interpolated to 4×4×4 wavevectors. The long-ranged forces of the Born charges are left out in this cell, where the filled and empty levels at that k-point, which may be a defect's, lie within 0.5 eV, and the levels there are smeared by 0.05 eV. A mode's diffusivity sums its couplings to the others by the heat flux, and we gave that sum's delta function a Gaussian's standard deviation of 1.7 meV, which is four spacings of the lower half of the modes. The modes have Bose–Einstein statistics, and the structure is frozen at every temperature. Anharmonicity, the long free paths of sound waves, any electrons' heat and a film's interfaces are left out.", "known_error": "It failed its check, and can read far too low. For 17 films of silicon nitride, silicon and carbon at room temperature, it gave a median 0.7 of the measured value, and 0.4 to 1.0 for eight in ten. It told them apart no better than one constant does. Hydrogenated silicon came out at a third of the measured value, and a bulk diamond-like carbon at under a tenth. Three carbon films read 0.8 to 1.5 at room temperature, and 0.4 to 0.9 at 100 K.", "cautions": ["Some of these results are doubtful; see the notes after them."], "at_300_k_w_per_m_k": 1.23, "along_x_y_and_z_at_300_k_w_per_m_k": [1.13, 1.3, 1.26], "by_temperature_w_per_m_k": {"100 K": 0.509, "150 K": 0.798, "200 K": 1.0, "250 K": 1.14, "300 K": 1.23, "400 K": 1.34, "500 K": 1.4, "600 K": 1.44}, "notes_on_the_results": {"cautions": ["In this cell, halving or doubling the Gaussian changes the value at 300 K by 11%.", "In this cell, halving or doubling the Gaussian changes the value at 100 K by 24%."]}}, "run_times": ["r²SCAN+rVV10 relaxation, perturbation theory and Allen–Feldman sums in our DFT code (97 atoms): 415 s on 16 vCPUs (AMD EPYC)."]}